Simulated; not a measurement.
{"formula": "Li3IrF7", "space_group": "Cm", "property": "orbital make-up of the electronic states", "method": {"name": "r²SCAN, with Löwdin's projections of the states", "program": "our DFT code", "known_error": "In our tests on 61 crystals, our DFT code and VASP agreed within 0.05 eV on a centre and 1 point on a share nine times in ten, but another choice of orbitals often changes a share by 10 to 60% of itself, and typically moves a centre by 0.1 eV, or by 0.3 for an early metal's d and 0.7 for a metal's p."}, "notes": ["Our DFT code projects the states on free atoms' orbitals, made orthogonal by Löwdin's method, and our own script averages over energy, so counts and shares are approximate.", "A shell's centre is the mean energy of the middle 80% of its filled states, over all its element's atoms, and its marks are the means around their 10% and 90% points. Its count includes its share of the bonds, so a formally empty shell has one too.", "What a shell has below the lowest energy that is counted, as in the 2s bands of N, O and F, is left out, so its count can be short.", "Energies are from the valence-band top, and states are counted down to −12 eV. A shell may have gaps between its marks, so its centre is a mean and needn't be a level. Weight in a distant band can pull a mark far out, and the centre too.", "The shares of the highest filled and the lowest empty state are means over any states that are degenerate with them. Those within 0.3 eV can differ, since a flatter band nearby can outweigh that state.", "The rest of the states lies in shells that aren't named, such as most elements' outer s, or in no orbital, as between the atoms. Most metals' empty p shells aren't projected on, so their neighbours' counts and shares take in part of that weight.", "These states are calculated without spin–orbit coupling, which would split Ir 5d.", "The remaining notes are on the crystal's structure and ground state.", "The magnetic orders were compared without spin–orbit coupling, which is strong on Ir, and can change which is lowest.", "r²SCAN can choose the wrong magnetic order, or give one to a crystal that really has none."], "caution": "The crystal's structure or ground state is in some doubt; see the notes after the results.", "structure": {"cell": {"a": 6.892, "b": 7.31, "c": 5.612, "beta": 107.6}, "sites": [["Li", "2a", 0, 0, 0], ["Li", "4b", 0.1032, 0.2244, 0.4172], ["Ir", "2a", 0.4762, 0, 0.8252], ["F", "2a", 0.021, 0, 0.3202], ["F", "2a", 0.2073, 0, 0.8553], ["F", "2a", 0.7393, 0, 0.7727], ["F", "4b", 0.0531, 0.3078, 0.0766], ["F", "4b", 0.3992, 0.1907, 0.5658]], "relaxed_in": "r²SCAN", "starting_structure": "a calculated one from the Alexandria database"}, "values": {"filled_shells": {"Ir 5d": {"electrons_per_atom": 6.4, "centre_eV": -3.29, "lower_mark_eV": -7.2, "upper_mark_eV": -0.1}, "F 2p": {"electrons_per_atom": 5.6, "centre_eV": -4.33, "lower_mark_eV": -6.6, "upper_mark_eV": -2.2}}, "shares_within_0.3_eV_of_the_valence_band_top_percent": {"Ir 5d": 68, "F 2p": 31, "the rest": 1}, "shares_within_0.3_eV_of_the_conduction_band_bottom_percent": {"Ir 5d": 72, "F 2p": 27, "the rest": 1}, "shares_of_the_highest_filled_state_percent": {"Ir 5d": 67, "F 2p": 33, "the rest": 1}, "shares_of_the_lowest_empty_state_percent": {"Ir 5d": 73, "F 2p": 25, "the rest": 2}, "other_spins_edge_below_the_valence_band_top_eV": 0.31, "other_spins_edge_above_the_conduction_band_bottom_eV": 2.67, "top_and_bottom_have_opposite_spins": false}, "ground_state": {"method": "r²SCAN", "program": "our DFT code", "energy_above_hull_meV_per_atom": 67, "magnetic_order": "ferromagnetic", "kind_of_order_is_decided_in_this_method": false}, "notes_on_the_results": {"notes": ["The remaining notes are on the crystal's structure and ground state.", "The magnetic order is undecided, since the lowest states are too close to rank with confidence.", "Without a U, the gap in r²SCAN of a compound with moments on an open d shell can be several times too narrow."]}, "run_times": {"this_property": ["Our DFT code, r²SCAN single point with density of states (11 atoms, 6×6×6 k-mesh, 1,584-point k-mesh for the density of states, spin-polarised): 63 s on 16 vCPUs (Intel Xeon)."]}}